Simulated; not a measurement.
{"formula": "Ba2SrCa", "space_group": "Cmmm", "property": "orbital make-up of the electronic states", "method": {"name": "r²SCAN, with Löwdin's projections of the states", "program": "our DFT code", "known_error": "In our tests on 61 crystals, our DFT code and VASP agreed within 0.05 eV on a centre and 1 point on a share nine times in ten, but another choice of orbitals often changes a share by 10 to 60% of itself, and typically moves a centre by 0.1 eV, or by 0.3 for an early metal's d and 0.7 for a metal's p."}, "notes": ["Our DFT code projects the states on free atoms' orbitals, made orthogonal by Löwdin's method, and our own script averages over energy, so counts and shares are approximate.", "A shell's centre is the mean energy of the middle 80% of its filled states, over all its element's atoms, and its marks are the means around their 10% and 90% points. Its count includes its share of the bonds, so a formally empty shell has one too.", "Energies are from the Fermi level, and states are counted down to −17 eV. A shell may have gaps between its marks, so its centre is a mean and needn't be a level. Weight in a distant band can pull a mark far out, and the centre too.", "Densities of states are of both spins, and are converged to about 5%, except beside narrow peaks and in dips. Those at the Fermi level are averaged over about 0.1 eV, so beside a steep edge they take in its tail.", "The rest of the states lies in shells that aren't named, such as most elements' outer s, or in no orbital, as between the atoms. Most metals' empty p shells aren't projected on, so their neighbours' counts and shares take in part of that weight.", "The empty d shells of Ba, Sr and Ca are projected on for the shares, and not for the counts.", "The d shells of Ba, Sr and Ca are wide enough to take in part of the neighbours' states, so their weight at the Fermi level can be too high.", "These states are calculated without spin–orbit coupling, which would split Ba 5p."], "caution": "The crystal's structure or ground state is in some doubt; see the notes after the results.", "structure": {"cell": {"a": 5.2, "b": 6.537, "c": 13.479}, "sites": [["Ba", "4k", 0, 0, 0.2595], ["Sr", "2b", 0.5, 0, 0], ["Ca", "2c", 0.5, 0, 0.5]], "relaxed_in": "r²SCAN", "starting_structure": "a calculated one from the Alexandria database"}, "values": {"filled_shells": {"Ba 5p": {"electrons_per_atom": 6.0, "centre_eV": -14.67, "lower_mark_eV": -14.9, "upper_mark_eV": -14.5}}, "states_at_the_fermi_level_per_eV_per_atom": 0.86, "mean_states_per_eV_per_atom_in_ranges_from_the_fermi_level": {"−1.5 to 0 eV": 0.92, "−0.3 to 0 eV": 0.85, "0 to 0.3 eV": 1.25, "0 to 1.5 eV": 1.9}, "shares_at_the_fermi_level_percent": {"Ba 5d": 50, "Ca 3d": 16, "Sr 4d": 15, "the rest": 20}, "states_at_the_fermi_level_per_eV_per_atom_of_its_element": {"Ba 5d": 0.86, "Sr 4d": 0.5, "Ca 3d": 0.54}}, "ground_state": {"method": "r²SCAN", "program": "our DFT code", "energy_above_hull_meV_per_atom": 25, "magnetic_order": "antiferromagnetic"}, "notes_on_the_results": {"notes": ["Within 1.5 eV of the Fermi level the density of states, per eV and atom and averaged over about 0.1 eV, is highest (2.31) at +0.65 eV. Within 1.5 eV of the Fermi level it is lowest (0.64) at the lower end of that range.", "The remaining notes are on the crystal's structure and ground state.", "Only some starts reach its moments, and DFT often gives such a metal moments that the real one lacks, so this one's may not be real."]}, "run_times": {"this_property": ["Our DFT code, r²SCAN single point with density of states, 4 runs (8 atoms, 243 k-points, 768-point k-mesh for the density of states, spin-polarised): 2.8 to 6.9 min each on 16 vCPUs (Intel Xeon), summing to 17 min.", "Of these, the runs added for the analysis of the shells (methods run: r²SCAN) used 1.8 vCPU-hours.", "Of these, the runs added for the analysis of the Fermi level (methods run: r²SCAN) used 2.7 vCPU-hours.", "A calculation may also rest on runs that weren't added for it."]}}